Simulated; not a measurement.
{"subject": "Diffusion of one Zn adatom on Ir(111)", "series": ["Adatoms on Ir(111), in which the adatom changes", "Zn adatoms on metals' close-packed faces, in which the substrate's metal changes"], "substrate": "The cell has Ir₆₄ and one adatom, in 10.84 × 10.84 Å at 60°, and is 22.1 Å high. It was cut from the fcc crystal (a = 3.834 Å in r²SCAN+rVV10), with close-packed rows along x, and its lowest 32 atoms are held. The clean slab was relaxed in each semilocal method, also from one random shake, which found nothing lower by over 0.02 eV. No other reconstruction was tried, whatever the real face does.", "method": {"r²SCAN+rVV10": "Plane-wave PAW in the DFT code, with a cutoff of 570 eV (the middle of a smooth one), 3 × 3 k-points centred on Γ, Gaussian smearing of 0.15 eV extrapolated to zero, and a dipole correction. Sites and saddles were run without spin, unless a test of each found a lower magnetic state. Each site and saddle is converged to 0.03 eV/Å on DFT's own forces, and each saddle's DFT curvature along its path is negative or nearly zero, unless a doubt says otherwise. Forces had an SCF tolerance of 1e-6 eV an atom, which is looser than the default. Each energy had the default, and the program's search for lower electronic states.", "PBEsol": "Converged in the same way at its own lattice constant (-0.1%), with a cutoff of 420 eV. Its points began at r²SCAN+rVV10's, and it had no search of its own for other sites or paths.", "RPBE": "Converged in the same way at its own lattice constant (+1.4%), with a cutoff of 420 eV. Its points began at r²SCAN+rVV10's, and it had no search of its own for other sites or paths.", "search": "The learned potential PET-MAD-S v1.6.0, corrected to this case's 10 r²SCAN+rVV10 points, proposed the structures. From 6 unlike places it found 2 sites and traced 2 paths between sites, and 4 exchanges with one surface atom, of which DFT followed the lowest if it came within about 0.6 eV of the hops. Every energy here is DFT's, but which sites a saddle joins, and the stability of each point in other directions, rest on that corrected potential. An exchange that DFT didn't follow can still end far below the adatom's lowest site.", "left_out": "The energies have no zero-point or thermal part, and no spin–orbit coupling. The cell is neutral, and the surface has no defects but those named."}, "known_errors": ["Against 87 measured barriers on flat faces, mostly of metals, r²SCAN+rVV10's median error is 26% (0.08 eV), more often too high than too low, which misses our mark of 20%. Between cases that share an adatom or a substrate and differ by over 0.1 eV, it has the right order in 169 of 186 pairs, with a mean error of 47% of the mean difference. The measurements have errors too, and those of different laboratories sometimes differ severalfold. On the 67 that all three have, the median errors are 25% in r²SCAN+rVV10, 26% in PBEsol and 19% in RPBE.", "Against 26 measured adsorption energies of metal atoms, nearly all on metals, r²SCAN+rVV10's median error is 26% (0.53 eV; always guessing the measured median gives 15%), and it binds too strongly in 21. That misses our mark of 10%.", "A harder search from other starts, begun on another potential, was made for 24 random cases of this sort. It changed none of 31 barriers by over 0.03 eV, and 2 more had a value in only one of the searches. Rearranged structures are only met by chance, and it met one over 0.1 eV below the usual search's lowest in 1 of those cases. In one its lowest site was 1.6 eV (20%) higher.", "In 15 random cases on flat metals, two more layers with a finer k-mesh and more vacuum changed barriers by a mean of 0.01 eV (2% of their mean size) and at most 0.03 eV, and adsorption energies by a mean of 0.04 eV (1% or less of their mean size) and at most 0.14 eV. In 1 case the larger cell gave no barrier. In one more the two cells' lowest sites were unlike structures, 2.8 eV apart.", "In 11 random cases on flat metals, a wider cell changed barriers by a mean of 0.01 eV (3% of their mean size) and at most 0.07 eV, and adsorption energies by a mean of 0.04 eV (1% of their mean size) and at most 0.11 eV. In one more the two cells' lowest sites were unlike structures, 1.1 eV apart."], "meanings": "An adsorption energy is from the clean slab and the free atom, and is negative where the atom binds. A barrier for hopping is the highest saddle on the lowest route that was found from the adatom's lowest site to a copy of it, less that site's energy. A structure counts as rearranged, and not as a site, if an atom of the slab has left its place, or if the adatom lies over 2 Å below where it would touch the slab from above (by covalent radii).", "energies_eV": {"barrier for hopping, in the easiest direction": {"r²SCAN+rVV10": 0.143, "PBEsol": 0.137, "RPBE": 0.104}, "adsorption energy": {"r²SCAN+rVV10": -2.078, "PBEsol": -1.942, "RPBE": -1.177}}, "agreement_between_methods": ["The barrier for hopping spans 0.039 eV among these 3 methods, or 30% of their mean size.", "The adsorption energy spans 0.901 eV among these 3 methods, or 52% of their mean size.", "They agree on the sign of each energy that more than one of them gives."], "rates_per_second": {"about": "At 25, 100, 250 and 400 °C, for crossing one copy of that saddle from the site that its barrier counts from, by transition-state theory with no tunnelling or recrossing. Every method takes r²SCAN+rVV10's prefactors, which treat the adatom alone, on a held slab, as a quantum harmonic oscillator. The prefactors haven't been checked against measurements, and an error of 0.1 eV in a barrier changes a rate 49-fold at 25 °C and 5.6-fold at 400 °C.", "hopping, in the easiest direction": {"prefactor": "2.2e12, 2.2e12, 2.2e12, 2.2e12 (from vibrations of 2.9, 2.9 and 6.0 THz at the site, and 3.8 and 6.0 THz across the saddle)", "note": "The barrier is under 3 kT from 250 °C in RPBE, and from 400 °C in r²SCAN+rVV10 and PBEsol. The motion is then no longer by separate hops, and the rate is only a scale.", "r²SCAN+rVV10": "8.3e9, 2.5e10, 9.1e10, 1.8e11", "PBEsol": "1.0e10, 3.1e10, 1.0e11, 2.0e11", "RPBE": "3.8e10, 8.5e10, 2.2e11, 3.6e11", "fastest_over_slowest": "4.6, 3.4, 2.4, 2"}}, "routes_in_r²SCAN+rVV10": {"barrier for hopping, in the easiest direction": "Routes of this height span the whole plane. On the corrected potential one of them has 2 moves, of 1.6 and 1.6 Å, and advances by (1.4, 2.4) Å."}, "sites_and_saddles_in_r²SCAN+rVV10": {"lowest site": {"place": "an hcp hollow (above an atom of the second layer)", "nearest_neighbours_A": "3 Ir at 2.52", "height_over_the_clean_slab's_outermost_atom_A": 1.94, "most_displaced_atom_of_the_slab": "Ir, by 0.07 Å", "adatom's_Bader_charge_e": 0.46, "adatom's_Hirshfeld_moment_muB": 0.0, "change_in_the_work_function_eV": -0.56, "atoms_around_the_adatom_A": "Zn 0.00 0.00 0.00; Ir 1.41 0.82 -1.91; Ir -1.41 0.82 -1.91; Ir 0.00 -1.63 -1.91; Ir 0.00 3.15 -1.94; Ir 2.73 -1.57 -1.94; Ir -2.73 -1.57 -1.94; Ir 0.00 0.00 -4.09"}, "saddle of the hop": {"energy_over_the_lowest_site_eV": 0.143, "place": "a bridge", "nearest_neighbours_A": "2 Ir at 2.45", "height_over_the_clean_slab's_outermost_atom_A": 2.01, "most_displaced_atom_of_the_slab": "Ir, by 0.08 Å", "adatom's_Bader_charge_e": 0.45, "adatom's_Hirshfeld_moment_muB": 0.0, "change_in_the_work_function_eV": -0.6, "adatom's_rough_share_of_the_motion_along_the_path": 0.98, "atoms_around_the_adatom_A": "Zn 0.00 0.00 0.00; Ir -1.43 -0.03 -1.99; Ir 1.43 -0.03 -1.99; Ir 0.00 2.32 -1.99; Ir 0.00 -2.40 -1.98; Ir 2.72 2.32 -2.01; Ir -2.72 2.32 -2.01; Ir -2.72 -2.40 -2.01; Ir 2.72 -2.40 -2.01"}, "other site 1": {"energy_over_the_lowest_site_eV": 0.033, "place": "an fcc hollow (above no atom of the second layer)", "nearest_neighbours_A": "3 Ir at 2.52", "height_over_the_clean_slab's_outermost_atom_A": 1.96, "most_displaced_atom_of_the_slab": "Ir, by 0.06 Å", "adatom's_Bader_charge_e": 0.46, "adatom's_Hirshfeld_moment_muB": 0.0, "change_in_the_work_function_eV": -0.59, "atoms_around_the_adatom_A": "Zn 0.00 0.00 0.00; Ir 0.00 1.62 -1.93; Ir 1.40 -0.81 -1.93; Ir -1.40 -0.81 -1.93; Ir 2.73 1.57 -1.96; Ir 0.00 -3.15 -1.96; Ir -2.73 1.57 -1.96"}}, "clean_surface": {"work_function_eV": {"r²SCAN+rVV10": 5.57, "PBEsol": 5.57, "RPBE": 5.31}, "top_layer's_d_band_centre_from_the_Fermi_level_eV": {"r²SCAN+rVV10": {"Ir": -2.32}}}, "free_atom": {"moment_muB": {"r²SCAN+rVV10": 0.0, "PBEsol": 0.0, "RPBE": 0.0}}, "run_times": ["r²SCAN+rVV10 relaxation of a bulk metal in the DFT code (1 atoms): 12 s on 8 vCPUs (AMD EPYC).", "r²SCAN+rVV10 relaxation of a clean slab (64 atoms): 551 s on 16 vCPUs (AMD EPYC).", "search for sites and paths on the learned potential PET-MAD-S v1.6.0 (65 atoms): 128 s on 8 vCPUs (Intel Xeon).", "r²SCAN+rVV10 single points that steer the search in the DFT code (65 atoms): 551 s on 16 vCPUs (Intel Xeon).", "search for sites and paths on the learned potential PET-MAD-S v1.6.0, corrected to the DFT points so far, 3 runs (65 atoms): 88 to 251 s each on 8 vCPUs (AMD EPYC).", "r²SCAN+rVV10 points that settle a minimum, and its search for lower states, in the DFT code, 2 runs (65 atoms): 584 to 823 s each on 16 vCPUs (AMD EPYC, Intel Xeon).", "r²SCAN+rVV10 points that settle a saddle, and its search for lower states, in the DFT code (65 atoms): 1,749 s on 16 vCPUs (Intel Xeon).", "r²SCAN+rVV10 single point of a clean slab, with the search for lower states, in the DFT code (64 atoms): 474 s on 16 vCPUs (AMD EPYC).", "r²SCAN+rVV10 states of a free atom in the DFT code (1 atoms): 24 s on 8 vCPUs (AMD EPYC).", "r²SCAN+rVV10 single points for the adatom's vibrations in the DFT code, 2 runs (65 atoms): 373 to 820 s each on 16 vCPUs (AMD EPYC, Intel Xeon).", "PBEsol relaxation of a bulk metal in the DFT code (1 atoms): 8 s on 8 vCPUs (AMD EPYC).", "PBEsol relaxation of a clean slab, 2 runs (64 atoms): 17 to 185 s each on 16 vCPUs (AMD EPYC).", "PBEsol single point of a clean slab, with the search for lower states, in the DFT code (64 atoms): 175 s on 16 vCPUs (AMD EPYC).", "PBEsol states of a free atom in the DFT code (1 atoms): 11 s on 8 vCPUs (AMD EPYC).", "PBEsol points that settle a minimum, and its search for lower states, in the DFT code, 2 runs (65 atoms): 224 to 714 s each on 16 vCPUs (AMD EPYC, Intel Xeon).", "PBEsol points that settle a saddle, and its search for lower states, in the DFT code (65 atoms): 674 s on 16 vCPUs (Intel Xeon).", "RPBE relaxation of a bulk metal in the DFT code (1 atoms): 9 s on 8 vCPUs (AMD EPYC).", "RPBE relaxation of a clean slab, 2 runs (64 atoms): 16 to 190 s each on 16 vCPUs (AMD EPYC).", "RPBE single point of a clean slab, with the search for lower states, in the DFT code (64 atoms): 210 s on 16 vCPUs (AMD EPYC).", "RPBE states of a free atom in the DFT code (1 atoms): 7 s on 8 vCPUs (AMD EPYC).", "RPBE points that settle a minimum, and its search for lower states, in the DFT code, 2 runs (65 atoms): 248 to 253 s each on 16 vCPUs (AMD EPYC, Intel Xeon).", "RPBE points that settle a saddle, and its search for lower states, in the DFT code (65 atoms): 333 s on 16 vCPUs (Intel Xeon)."]}